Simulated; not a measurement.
{"formula": "MgSe", "space_group": "F-43m", "property": "vacancy", "of": {"defect": "Mg vacancy", "charge": 0}, "method": {"name": "r²SCAN+rVV10 supercell, relaxed in a fixed cell", "program": "dft", "known_error": "In 25 pure metals the vacancy's energy was 0.3 eV from the measured one on average and up to 1.1 eV off, and five vacancies other than O's in compounds with a gap were 0.2 to 1.1 eV too low; no alloy or metallic compound was checked, and of magnetic compounds only two oxides, whose O vacancies were 0.3 and 0.9 eV too high."}, "notes": ["It is in a supercell of 64 atoms that repeats every 11.9 Å.", "In the compound the chemical potential of Mg is at most its element's, and wherever it is lower, the vacancy costs less by as much.", "Only the neutral defect was calculated, though in a crystal with a gap a charged one may cost less.", "The remaining notes are on the crystal's structure and ground state.", "The gap in r²SCAN+rVV10 is typically 20 to 30% too narrow, by our tests."], "structure": {"cell": {"a": 5.928}, "sites": [["Mg", "4a", 0, 0, 0], ["Se", "4c", 0.25, 0.25, 0.25]], "relaxed_in": "r²SCAN+rVV10", "starting_structure": "a calculated one from the Open Quantum Materials Database"}, "values": {"formation_energy_with_its_atom_put_in_its_element_eV": 5.9, "the_same_with_no_atom_moved_eV": 5.93, "element_as": "hcp Mg (space group P6_3/mmc)", "change_of_net_moment_muB": 2.0}, "ground_state": {"method": "r²SCAN+rVV10", "program": "dft", "energy_above_hull_meV_per_atom": 24, "magnetic_order": "none"}, "notes_on_the_results": {"notes": ["Relaxing moves the nearest atoms: 4 Se by 0.05 Å inwards.", "The crystal's gap in r²SCAN+rVV10 is 3.31 eV, and the vacancy leaves 1.0 electrons in it, about 0.4 eV above the valence band, and 2.0 empty states in it, about 0.5 eV above the valence band.", "A learned potential (PET-OMat) gave DFT its first guess. It also pushed the atoms around this vacancy to look for other minima, and the lowest that it reached in that way led DFT to a higher form. A further starting structure for DFT had a new bond between two of the vacancy's anions. That gave no clearly lower form. Also relaxed: the same site from a pushed guess, 0.11 eV higher (its largest move is Mg's 2.41 Å, its shortest new contact is Se–Se at 2.42 Å and its highest filled level lies about 0.5 eV above the valence band); the same site from a starting structure with bonded anions, 0.15 eV higher (its largest move is Se's 0.89 Å, its shortest new contact is Se–Se at 2.43 Å and its highest filled level lies about 0.7 eV above the valence band). A hybrid might put the form with bonded anions lowest, since a functional without exact exchange favours holes that are spread out. HSE with 34.5% exact exchange and spin–orbit coupling puts the Te–Te pair of CdTe's Cd vacancy 0.52 eV under the tetrahedral form (Kavanagh et al., arXiv:2103.00984).", "The remaining notes are on the crystal's structure and ground state.", "The crystal lies 24 meV per atom above another structure of this formula, a measured one (COD 9008673) in space group Fm-3m."]}, "run_times": {"this_property": ["The learned potential PET-OMat, relaxations of a supercell with a vacancy (63 atoms, 1 defect position): 22 s on 16 vCPUs (Intel Xeon).", "r²SCAN+rVV10 relaxation in a fixed cell, 4 runs (4 k-points): from 8 s (64 atoms, 3 steps) to 1.7 min (63 atoms, 11 steps) on 16 vCPUs, summing to 3.1 min.", "r²SCAN+rVV10 relaxation in a fixed cell (63 atoms, 4 k-points, 6 steps): 4.1 min on 4 vCPUs (Intel Xeon Platinum 8259CL).", "r²SCAN+rVV10 single point, 8 runs (63 atoms): from 15 s (4 k-points, spin-polarised) to 57 s (3×3×3 k-mesh, spin-polarised) on 16 vCPUs, summing to 4.7 min.", "r²SCAN+rVV10 single point, 5 runs: from 3 s (2 atoms, 128 k-points) to 2.1 min (63 atoms, 4 k-points, spin-polarised) on 4 vCPUs, summing to 5.2 min.", "Together these used 2.8 vCPU-hours.", "Its runs, timed or not, include those on the perfect crystal, but not any shared ones behind its element's energy."]}}